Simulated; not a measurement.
{"formula": "MoF6", "space_group": "Pnma", "property": "electric field gradients and quadrupole couplings", "method": {"name": "r²SCAN+rVV10", "program": "dft", "known_error": "In our tests on 74 crystals, 83 quadrupole couplings of various elements lay typically 10% from the measured ones, and within 25% four times in five, though small ones can be far off."}, "notes": ["The gradients are for atoms at rest. Vzz is the tensor's principal value of largest size. A coupling is the size of eQVzz/h, for the isotope's tabulated quadrupole moment Q (Stone, IAEA, INDC(NDS)-0833, 2021). A site's number counts its element's sites in the structure's order.", "The remaining notes are on the crystal's structure and ground state.", "In a crystal of molecules, the gap in r²SCAN+rVV10 was typically 35 to 45% narrower than by G₀W₀ in our tests."], "values": {"sites": {"Mo": {"Vzz_1e21_V_per_m2": 0.35, "asymmetry": 0.19, "Vzz_axis": "towards a neighbouring F", "isotope": "95Mo", "quadrupole_coupling_size_MHz": 0.184, "highest_NQR_line_MHz": 0.055}, "F1": {"Vzz_1e21_V_per_m2": 4.24, "asymmetry": 0.04}, "F2": {"Vzz_1e21_V_per_m2": 4.32, "asymmetry": 0.07}, "F3": {"Vzz_1e21_V_per_m2": 4.16, "asymmetry": 0.03}, "F4": {"Vzz_1e21_V_per_m2": 4.13, "asymmetry": 0.04}}}, "structure": {"cell": {"a": 9.173, "b": 8.395, "c": 4.865}, "sites": [["Mo", "4c", 0.1269, 0.25, 0.085], ["F", "4c", 0.0094, 0.25, 0.7813], ["F", "4c", 0.2437, 0.25, 0.3907], ["F", "8d", 0.0126, 0.0962, 0.2421], ["F", "8d", 0.2411, 0.0959, 0.9299]], "relaxed_in": "r²SCAN+rVV10", "starting_structure": "a measured one from the Crystallography Open Database"}, "ground_state": {"method": "r²SCAN+rVV10", "program": "dft", "energy_above_hull_meV_per_atom": 0, "magnetic_order": "none"}, "notes_on_the_results": {"notes": ["By Löwdin's projections, Mo's d orbitals hold 3.49 electrons, and dxy + dx²−y² − (dxz + dyz)/2 − dz² is 0.00, with z along the axis of Vzz. These counts move charge from anions to cations, so they compare only between sites with like neighbours, and to about 0.03 electron. A positive imbalance makes Vzz more positive, but uneven p orbitals, which aren't counted, often outweigh it.", "The remaining notes are on the crystal's structure and ground state.", "Its volume ends 6% smaller than in the measured structure from which it began. The calculation leaves out thermal and zero-point expansion."]}, "run_times": {"this_property": ["r²SCAN+rVV10 single point with electric field gradients (28 atoms, 108 k-points): 13 s on 16 vCPUs (AMD EPYC).", "r²SCAN+rVV10 single point (28 atoms, 108 k-points): 17 s on 16 vCPUs (AMD EPYC).", "Together these used 8.0 vCPU-minutes."]}}